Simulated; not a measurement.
{"subject": "A step of wet etching: the Si–N bond of SiF₃–NHSi(CH₃)₃, attacked in water by HF with H₃O⁺, with 3 further water molecules", "context": "The cluster is a free molecule that stands for one site of SiCN, with no lattice to hold it. The etchant is met in acidified HF. Clusters and etchants are crossed systematically, so this needn't be a workable etch, and one step's rate isn't a film's etch rate.", "cluster_smiles": "C[Si](C)(C)[NH:2][Si:1](F)(F)F", "etchant_smiles": "[FH:3].[OH3+]", "numbered_atoms": "1 is the centre, 2 leaves it, and 3 or an atom like it attacks. Protons on N, O, S and halogens are free to move, so the names are of the starting forms.", "total_charge": 1, "method": {"search": "A learned potential (OrbMol-v2), with a correction for the solvent that we fitted to DFT, searched at random for the complexes, intermediates and saddles, with protons passing directly or by way of the other molecules. It kept only paths on which the named etchant breaks the named bond, though a water may bind the centre too, and which leave the cluster's other bonds whole. So an attack by another of the molecules, on another bond or on a capping group may be faster. Most of that search ran on a quicker network that we taught to copy the potential, which then refined the lowest. All structures are closed shells, so no path by way of radicals, or of the solid's own electrons and holes, was searched.", "structures_and_vibrations": "B3LYP-D4 in PySCF, in a C-PCM continuum of water with SMD's radii (but at least 2 Å for metals), then converged the lowest candidates, followed each saddle downhill to both its ends by relaxations in short steps, and gave the vibrations, by differences of its forces. Its basis is def2-SVP on H to F, and def2-TZVP on heavier atoms without the main groups' f functions, with diffuse functions on N, chalcogens and halogens. Every structure, vibration and energy here is from DFT or beyond. ", "energies": "Final energies are single points by PySCF, in the def2-TZVPD basis with density fitting, in SMD's continuum of water at 25 °C, with SMD18's radii for Br and I and at least 2 Å for each metal. Elements past Kr have def2's scalar-relativistic core potentials, and there is no other relativity, no spin–orbit coupling and no counterpoise correction. The second continuum is C-PCM, with 1.2 times the van der Waals radii (1.32 Å for H, and at least 2.4 Å for metals) and no surface tensions. The values in a vacuum are on the same structures. There most ions with two or more negative charges don't bind their last electrons, which only the basis holds in. CCSD(T) is a composite estimate of its basis limit in a vacuum, with ωB97M-V's solvation energy added: Hartree–Fock in quadruple zeta, MP2's correlation extrapolated from triple and quadruple zeta (both by PySCF), and Psi4's DLPNO-CCSD(T) less its local MP2 in triple zeta, with its normal cut-offs, but for a tight one on pairs and looser ones on triples. The bases are jun-cc-pV(n+d)Z for H, B to F and Al to Cl, cc-pwCVnZ for the d block, and aug-cc-pwCVnZ less its highest diffuse shell for the heavier p block, with core potentials from Cu on. The d block's outer cores and the heavier p block's d shells are correlated, and other cores are frozen. On 14 small reactions of ours, the local approximation was 0.014 eV (0.6% of their mean size) from canonical CCSD(T) on average, and at most 0.04 eV (3%), and bound every complex a little too weakly.", "charges_and_bond_orders": "Charges, Wiberg's bond orders (both in intrinsic atomic orbitals) and frontier levels are ωB97M-V's in SMD. Atoms are numbered by their lines in that point's own structure, and angles are in degrees.", "free_energies": "A free energy adds to each method's energy the zero-point and thermal terms of a rigid rotor and harmonic oscillator, with Grimme's free-rotor entropy for soft modes, at 1 mol/L. Each state is the lowest arrangement that was found for it, with no symmetry number or entropy of conformers, so values are for one bond. Changes of conformer and of hydrogen bonds, the moves of protons away from an intermediate's centre or within the reactants' and products' complexes, and a metal's uptake of water are all taken to be fast.", "barriers_and_rates": "The barrier is the largest rise in free energy along the path, from the separate reactants, their complex, or any intermediate that is reached before that rise's top. B3LYP-D4, with estimated thermal terms, judges which minima off the path are so reached. But where such a minimum seemed deep enough to raise the barrier, and its way in lay within about 30 kJ/mol of that top, ωB97M-V at 25 °C settles it for all methods. Every method's barrier is along the path that is lowest by ωB97M-V, which needn't be its own lowest. Rates are Eyring's, with no tunnelling or recrossing. The continuum is that of pure water at 25 °C at every temperature, which is a rough stand-in for a hot or concentrated bath, and its own entropy is counted in the energy. Bringing molecules together costs a gas's entropy here, so a barrier from the separate reactants probably grows too fast with temperature, by roughly 15 kJ/mol in 100 K, and these rates give no reliable activation energy."}, "known_errors": "These calculations missed their check against measurements, in every method. On 31 measured rates of molecules in water, ωB97M-V's barriers are 13 kJ/mol (17%) off on average, which is over a hundredfold in rate. It orders 49 of 53 clearly different pairs of molecules' rates rightly, but its differences are about as far off as the measured ones are large. Against 19 etch rates of Si, Ge and their compounds, each taken as one site's barrier, it's 27 kJ/mol (30%) off, and orders only 16 of 21 clear pairs rightly, so it doesn't predict selectivities. Its 22 activation energies are 30 kJ/mol (51%) too low on average. No molecule tested an oxidation, fluoride's attack on Si, or any bond of Si or Ge but Si–O, and nothing tested HfO₂, ZrO₂, a low-k film or any III–V compound but AlN. For Si–N bonds, ωB97M-V's barriers are 38 kJ/mol (40%) too low on average against six etch rates of silicon nitride, and they wrongly make it faster than silica in dilute HF. In our own tests, three new searches in place of the one, with an earlier and less thorough way of following them up, moved 102 barriers by 4 kJ/mol (6%) on average, 13 of them by over 10, and by at most 26. Converging and vibrating the structures again in a triple-zeta basis on every atom moved 21 smaller cases' barriers by 1.2 kJ/mol (1.4%) on average, and by at most 4. The forces leave out the grid's response. Adding it, on a finer grid, moved 34 structures' free energies by 0.3 kJ/mol on average (0.4% of a typical barrier), and by at most 3.", "separate_reactants": {"about": "The zero of every level is the cluster alone at 1 mol/L, and the etchant together with its waters at 1 mol/L, each in the continuum. That leaves out the coming together of HF and H₃O⁺ from a dilute bath, whose free energy is +21 kJ/mol by ωB97M-V at 1 mol/L, from three waters round each.", "cluster": {"centre": "Si6", "centre's_charge": 2.07, "centre's_neighbours": [{"atoms": "Si6–N5", "group": "NH(Si), which leaves", "length_ang": 1.658, "bond_order": 0.89, "charge": -1.21, "hydrogen_bonds_accepted": 0}, {"atoms": "Si6–F7", "group": "F", "length_ang": 1.595, "bond_order": 0.66, "charge": -0.57, "hydrogen_bonds_accepted": 0, "angle_from_the_leaving_atom": 111}, {"atoms": "Si6–F8", "group": "F", "length_ang": 1.598, "bond_order": 0.64, "charge": -0.58, "hydrogen_bonds_accepted": 0, "angle_from_the_leaving_atom": 115}, {"atoms": "Si6–F9", "group": "F", "length_ang": 1.598, "bond_order": 0.64, "charge": -0.58, "hydrogen_bonds_accepted": 0, "angle_from_the_leaving_atom": 115}], "highest_filled_eV": -10.01, "lowest_empty_eV": 0.775}, "etchant_with_its_waters": {"molecules": "HF + H₃O⁺ + 3 H₂O", "highest_filled_eV": -12.274, "imaginary_modes_counted_as_real_per_cm": ["30i"]}}, "mechanism": "associative: the centre takes a new group, and the bond breaks afterwards", "lowest_path_found": [{"point": "the reactants' complex", "molecules": "Si₂C₃H₁₀NF₃ + HF + H₃O⁺ + 3 H₂O", "free_energy_at_25_C_kJ_per_mol": {"ωB97M-V": 32.0, "PBE0-D3(BJ)": 30.0, "r²SCAN-D4": 30.3, "LC-ωPBE-D3(BJ)": 33.8, "ωB97M-V in C-PCM": 42.3}, "energy_without_thermal_terms_by_ωB97M-V_kJ_per_mol": -32.2, "centre": "Si6", "centre's_charge": 2.07, "centre's_neighbours": [{"atoms": "Si6–N5", "group": "NH(Si), which leaves", "length_ang": 1.677, "bond_order": 0.84, "charge": -1.19, "hydrogen_bonds_accepted": 1}, {"atoms": "Si6–F7", "group": "F", "length_ang": 1.59, "bond_order": 0.66, "charge": -0.56, "hydrogen_bonds_accepted": 0, "angle_from_the_leaving_atom": 112}, {"atoms": "Si6–F8", "group": "F", "length_ang": 1.594, "bond_order": 0.65, "charge": -0.57, "hydrogen_bonds_accepted": 0, "angle_from_the_leaving_atom": 114}, {"atoms": "Si6–F9", "group": "F", "length_ang": 1.591, "bond_order": 0.66, "charge": -0.56, "hydrogen_bonds_accepted": 0, "angle_from_the_leaving_atom": 113}]}, {"point": "held point 1", "what": "No lower saddle was found for this part, in which Si6–F10 forms and H30 moves from F10 to O12. In its place this is the structure relaxed with Si6–F10 held apart, from which DFT falls to the bonded side when it's let go.", "force_left_on_that_bond_eV_per_ang": 0.0, "free_energy_at_25_C_kJ_per_mol": {"ωB97M-V": 41.9, "PBE0-D3(BJ)": 42.7, "r²SCAN-D4": 42.3, "LC-ωPBE-D3(BJ)": 44.6, "ωB97M-V in C-PCM": 39.5}, "energy_without_thermal_terms_by_ωB97M-V_kJ_per_mol": -19.9, "centre": "Si6", "centre's_charge": 2.12, "centre's_neighbours": [{"atoms": "Si6–N5", "group": "NH₂(Si), which leaves", "length_ang": 1.743, "bond_order": 0.68, "charge": -1.0, "hydrogen_bonds_accepted": 0}, {"atoms": "Si6–F7", "group": "F", "length_ang": 1.574, "bond_order": 0.69, "charge": -0.55, "hydrogen_bonds_accepted": 0, "angle_from_the_leaving_atom": 110}, {"atoms": "Si6–F8", "group": "F", "length_ang": 1.578, "bond_order": 0.68, "charge": -0.55, "hydrogen_bonds_accepted": 0, "angle_from_the_leaving_atom": 110}, {"atoms": "Si6–F9", "group": "F", "length_ang": 1.574, "bond_order": 0.69, "charge": -0.55, "hydrogen_bonds_accepted": 0, "angle_from_the_leaving_atom": 111}, {"atoms": "Si6–F10", "group": "FH", "length_ang": 3.28, "bond_order": 0, "charge": -0.58, "hydrogen_bonds_accepted": 1, "angle_from_the_leaving_atom": 79}]}, {"point": "intermediate 1", "what": "an adduct", "molecules": "Si₂C₃H₁₁NF₄ + H₃O⁺ + 3 H₂O", "free_energy_at_25_C_kJ_per_mol": {"ωB97M-V": -36.1, "PBE0-D3(BJ)": -30.3, "r²SCAN-D4": -33.3, "LC-ωPBE-D3(BJ)": -33.3, "ωB97M-V in C-PCM": -29.1}, "energy_without_thermal_terms_by_ωB97M-V_kJ_per_mol": -107.6, "centre": "Si6", "centre's_charge": 2.06, "centre's_neighbours": [{"atoms": "Si6–N5", "group": "NH₂(Si), which leaves", "length_ang": 1.898, "bond_order": 0.51, "charge": -0.94, "hydrogen_bonds_accepted": 0}, {"atoms": "Si6–F7", "group": "F", "length_ang": 1.659, "bond_order": 0.58, "charge": -0.62, "hydrogen_bonds_accepted": 0, "angle_from_the_leaving_atom": 179}, {"atoms": "Si6–F8", "group": "F", "length_ang": 1.634, "bond_order": 0.59, "charge": -0.58, "hydrogen_bonds_accepted": 1, "angle_from_the_leaving_atom": 89}, {"atoms": "Si6–F9", "group": "F", "length_ang": 1.621, "bond_order": 0.61, "charge": -0.59, "hydrogen_bonds_accepted": 0, "angle_from_the_leaving_atom": 89}, {"atoms": "Si6–F10", "group": "F", "length_ang": 1.634, "bond_order": 0.58, "charge": -0.57, "hydrogen_bonds_accepted": 1, "angle_from_the_leaving_atom": 89}]}, {"point": "saddle 1", "what": "Between the two ends of its descents, Si6–N5 breaks.", "unstable_mode_per_cm": "200i", "that_mode_mostly_changes": ["N5–Si6"], "free_energy_at_25_C_kJ_per_mol": {"ωB97M-V": 22.9, "PBE0-D3(BJ)": 30.5, "r²SCAN-D4": 24.1, "LC-ωPBE-D3(BJ)": 31.1, "ωB97M-V in C-PCM": 33.3}, "energy_without_thermal_terms_by_ωB97M-V_kJ_per_mol": -42.3, "centre": "Si6", "centre's_charge": 2.19, "centre's_neighbours": [{"atoms": "Si6–N5", "group": "NH₂(Si), which leaves", "length_ang": 3.051, "bond_order": 0.06, "charge": -1.0, "hydrogen_bonds_accepted": 1}, {"atoms": "Si6–F7", "group": "F", "length_ang": 1.574, "bond_order": 0.68, "charge": -0.55, "hydrogen_bonds_accepted": 0, "angle_from_the_leaving_atom": 71}, {"atoms": "Si6–F8", "group": "F", "length_ang": 1.581, "bond_order": 0.67, "charge": -0.56, "hydrogen_bonds_accepted": 0, "angle_from_the_leaving_atom": 177}, {"atoms": "Si6–F9", "group": "F", "length_ang": 1.571, "bond_order": 0.68, "charge": -0.55, "hydrogen_bonds_accepted": 0, "angle_from_the_leaving_atom": 76}, {"atoms": "Si6–F10", "group": "F", "length_ang": 1.572, "bond_order": 0.68, "charge": -0.55, "hydrogen_bonds_accepted": 0, "angle_from_the_leaving_atom": 74}]}, {"point": "the products' complex", "molecules": "SiHOF₄⁻ + SiC₃H₁₂N⁺ + H₃O⁺ + 2 H₂O", "free_energy_at_25_C_kJ_per_mol": {"ωB97M-V": -78.4, "PBE0-D3(BJ)": -73.8, "r²SCAN-D4": -80.6, "LC-ωPBE-D3(BJ)": -76.6, "ωB97M-V in C-PCM": -74.4}, "energy_without_thermal_terms_by_ωB97M-V_kJ_per_mol": -156.2, "centre": "Si6", "centre's_charge": 2.06, "centre's_neighbours": [{"atoms": "Si6–N5", "group": "NH₃(Si), which leaves", "length_ang": 4.282, "bond_order": 0, "charge": -0.77, "hydrogen_bonds_accepted": 0}, {"atoms": "Si6–F7", "group": "F", "length_ang": 1.636, "bond_order": 0.59, "charge": -0.59, "hydrogen_bonds_accepted": 0}, {"atoms": "Si6–F8", "group": "F", "length_ang": 1.682, "bond_order": 0.54, "charge": -0.64, "hydrogen_bonds_accepted": 0}, {"atoms": "Si6–F9", "group": "F", "length_ang": 1.629, "bond_order": 0.61, "charge": -0.6, "hydrogen_bonds_accepted": 0}, {"atoms": "Si6–F10", "group": "F", "length_ang": 1.701, "bond_order": 0.5, "charge": -0.61, "hydrogen_bonds_accepted": 1}, {"atoms": "Si6–O12", "group": "OH", "length_ang": 1.672, "bond_order": 0.67, "charge": -0.85, "hydrogen_bonds_accepted": 1}]}], "barrier": {"at_25_C_kJ_per_mol": {"ωB97M-V": 70.9, "PBE0-D3(BJ)": 65.0, "r²SCAN-D4": 69.3, "LC-ωPBE-D3(BJ)": 75.9, "ωB97M-V in C-PCM": 68.8}, "range_over_the_methods_kJ_per_mol": 10.9, "that_range_as_percent_of_ωB97M-V's_barrier": 15, "by_ωB97M-V_it_runs": "from intermediate 2, a side well that is reached more easily than that top, to saddle 1", "its_parts_by_ωB97M-V_kJ_per_mol": {"energy_in_a_vacuum": 21.9, "the_continuum": 67.9, "zero_point_energy": -11.4, "thermal_enthalpy": 5.9, "minus_T_times_entropy": -13.4}, "the_same_rise_by_the_structures'_B3LYP-D4_kJ_per_mol": 83.4}, "rates": [{"celsius": 25, "barrier_by_ωB97M-V_kJ_per_mol": 70.9, "log10_of_the_rate_per_second_with_1_mol_per_L_of_etchant_with_its_parts_together": {"ωB97M-V": 0.4, "PBE0-D3(BJ)": 1.4, "r²SCAN-D4": 0.7, "LC-ωPBE-D3(BJ)": -0.5, "ωB97M-V in C-PCM": 0.7}}, {"celsius": 80, "barrier_by_ωB97M-V_kJ_per_mol": 69.2, "log10_of_the_rate_per_second_with_1_mol_per_L_of_etchant_with_its_parts_together": {"ωB97M-V": 2.6, "PBE0-D3(BJ)": 3.5, "r²SCAN-D4": 2.9, "LC-ωPBE-D3(BJ)": 1.9, "ωB97M-V in C-PCM": 2.9}}], "another_path": {"mechanism": "associative: the centre takes a new group, and the bond breaks afterwards", "points": ["the reactants' complex", "held point 1", "intermediate 1", {"point": "saddle 2", "what": "Between the two ends of its descents, Si6–O12 forms and H33 moves from O13 to O14.", "unstable_mode_per_cm": "56i", "that_mode_mostly_changes": ["Si6–O12"], "free_energy_at_25_C_kJ_per_mol": {"ωB97M-V": -13.0, "PBE0-D3(BJ)": -4.7, "r²SCAN-D4": -11.3, "LC-ωPBE-D3(BJ)": -10.6, "ωB97M-V in C-PCM": 3.1}, "energy_without_thermal_terms_by_ωB97M-V_kJ_per_mol": -89.6, "centre": "Si6", "centre's_charge": 2.04, "centre's_neighbours": [{"atoms": "Si6–N5", "group": "NH₂(Si), which leaves", "length_ang": 1.853, "bond_order": 0.55, "charge": -0.92, "hydrogen_bonds_accepted": 0}, {"atoms": "Si6–F7", "group": "F", "length_ang": 1.664, "bond_order": 0.55, "charge": -0.62, "hydrogen_bonds_accepted": 0, "angle_from_the_leaving_atom": 88}, {"atoms": "Si6–F8", "group": "F", "length_ang": 1.684, "bond_order": 0.52, "charge": -0.61, "hydrogen_bonds_accepted": 1, "angle_from_the_leaving_atom": 87}, {"atoms": "Si6–F9", "group": "F", "length_ang": 1.617, "bond_order": 0.61, "charge": -0.59, "hydrogen_bonds_accepted": 0, "angle_from_the_leaving_atom": 110}, {"atoms": "Si6–F10", "group": "F", "length_ang": 1.635, "bond_order": 0.61, "charge": -0.58, "hydrogen_bonds_accepted": 1, "angle_from_the_leaving_atom": 140}, {"atoms": "Si6–O12", "group": "OH₂", "length_ang": 3.11, "bond_order": 0.04, "charge": -0.71, "hydrogen_bonds_accepted": 1, "angle_from_the_leaving_atom": 68}], "other_changing_bonds": [{"atoms": "O13–H33", "length_ang": 1.045, "bond_order": 0.62}, {"atoms": "O14–H33", "length_ang": 1.484, "bond_order": 0.21}]}, {"point": "intermediate 2", "what": "an adduct", "molecules": "Si₂C₃H₁₃NOF₄ + H₃O⁺ + 2 H₂O", "free_energy_at_25_C_kJ_per_mol": {"ωB97M-V": -48.0, "PBE0-D3(BJ)": -34.5, "r²SCAN-D4": -45.2, "LC-ωPBE-D3(BJ)": -44.8, "ωB97M-V in C-PCM": -35.4}, "energy_without_thermal_terms_by_ωB97M-V_kJ_per_mol": -132.1, "centre": "Si6", "centre's_charge": 1.98, "centre's_neighbours": [{"atoms": "Si6–N5", "group": "NH₂(Si), which leaves", "length_ang": 1.925, "bond_order": 0.47, "charge": -0.92, "hydrogen_bonds_accepted": 0}, {"atoms": "Si6–F7", "group": "F", "length_ang": 1.667, "bond_order": 0.54, "charge": -0.63, "hydrogen_bonds_accepted": 0, "angle_from_the_leaving_atom": 90}, {"atoms": "Si6–F8", "group": "F", "length_ang": 1.67, "bond_order": 0.52, "charge": -0.63, "hydrogen_bonds_accepted": 0, "angle_from_the_leaving_atom": 91}, {"atoms": "Si6–F9", "group": "F", "length_ang": 1.677, "bond_order": 0.53, "charge": -0.64, "hydrogen_bonds_accepted": 0, "angle_from_the_leaving_atom": 88}, {"atoms": "Si6–F10", "group": "F", "length_ang": 1.705, "bond_order": 0.51, "charge": -0.59, "hydrogen_bonds_accepted": 1, "angle_from_the_leaving_atom": 176}, {"atoms": "Si6–O12", "group": "OH₂", "length_ang": 1.899, "bond_order": 0.39, "charge": -0.69, "hydrogen_bonds_accepted": 0, "angle_from_the_leaving_atom": 87}], "imaginary_modes_counted_as_real_per_cm": ["14i"]}, {"point": "saddle 3", "what": "Between the two ends of its descents, Si6–N5 breaks and H34 moves from O12 to O14.", "unstable_mode_per_cm": "51i", "that_mode_mostly_changes": ["N5–Si6"], "free_energy_at_25_C_kJ_per_mol": {"ωB97M-V": 34.4, "PBE0-D3(BJ)": 45.6, "r²SCAN-D4": 35.0, "LC-ωPBE-D3(BJ)": 42.0, "ωB97M-V in C-PCM": 64.8}, "energy_without_thermal_terms_by_ωB97M-V_kJ_per_mol": -45.2, "centre": "Si6", "centre's_charge": 2.05, "centre's_neighbours": [{"atoms": "Si6–N5", "group": "NH₂(Si), which leaves", "length_ang": 3.176, "bond_order": 0.05, "charge": -1.01, "hydrogen_bonds_accepted": 0}, {"atoms": "Si6–F7", "group": "F", "length_ang": 1.635, "bond_order": 0.6, "charge": -0.6, "hydrogen_bonds_accepted": 0, "angle_from_the_leaving_atom": 67}, {"atoms": "Si6–F8", "group": "F", "length_ang": 1.667, "bond_order": 0.55, "charge": -0.63, "hydrogen_bonds_accepted": 0, "angle_from_the_leaving_atom": 85}, {"atoms": "Si6–F9", "group": "F", "length_ang": 1.625, "bond_order": 0.6, "charge": -0.6, "hydrogen_bonds_accepted": 0, "angle_from_the_leaving_atom": 175}, {"atoms": "Si6–F10", "group": "F", "length_ang": 1.723, "bond_order": 0.47, "charge": -0.58, "hydrogen_bonds_accepted": 1, "angle_from_the_leaving_atom": 88}, {"atoms": "Si6–O12", "group": "OH", "length_ang": 1.69, "bond_order": 0.64, "charge": -0.82, "hydrogen_bonds_accepted": 1, "angle_from_the_leaving_atom": 74}], "other_changing_bonds": [{"atoms": "O12–H34", "length_ang": 1.403, "bond_order": 0.25}, {"atoms": "O14–H34", "length_ang": 1.071, "bond_order": 0.57}]}, "the products' complex"], "barrier_at_25_C_kJ_per_mol": {"ωB97M-V": 82.4, "PBE0-D3(BJ)": 80.1, "r²SCAN-D4": 80.2, "LC-ωPBE-D3(BJ)": 86.7, "ωB97M-V in C-PCM": 100.2}}, "net_reaction": {"about": "That bond's reaction with the neutral reagent, between separate molecules in the continuum with no explicit water, each at 1 mol/L but for water, which is pure. Against eight measured equilibria, ωB97M-V's net reactions are 28 kJ/mol (109%) too favourable for the four in which HF replaces a borate's OH, and 6 (47%) off on average for the rest. Against the NBS tables (Wagman et al., J. Phys. Chem. Ref. Data 11, Suppl. 2, 1982), ωB97M-V in SMD hydrates a lone HF 14 kJ/mol (43%) too weakly, and a water 4 kJ/mol (16%) too strongly, which by itself makes the side with HF too high.", "smiles": "C[Si](C)(C)N[Si](F)(F)F + F >> C[Si](C)(C)N + F[Si](F)(F)F", "free_energy_at_25_C_kJ_per_mol": {"ωB97M-V": -30.5, "PBE0-D3(BJ)": -26.8, "r²SCAN-D4": -36.9, "LC-ωPBE-D3(BJ)": -22.7, "CCSD(T)": -35.7, "ωB97M-V in C-PCM": -35.3}, "energy_without_thermal_terms_by_ωB97M-V_kJ_per_mol": -21.9}, "other_saddles_or_held_points": {"about": "These are the structures' own B3LYP-D4 energies, with no thermal terms, above the reactants' complex. None is on the paths above.", "list": [{"between": ["intermediate 2", "an adduct"], "is_a_saddle": true, "energy_kJ_per_mol": -14.7, "changing_bonds_ang": ["Si–F 2.51", "F–H 1.02", "O–H 1.46", "O–H 1.43", "O–H 1.05", "O–H 1.06", "O–H 1.41"]}, {"between": ["intermediate 1", "an adduct"], "is_a_saddle": true, "energy_kJ_per_mol": 0.0, "changing_bonds_ang": ["N–H 1.64", "O–H 1.25", "O–H 1.18", "O–H 1.04"]}, {"between": ["the reactants' complex", "an adduct"], "is_a_saddle": true, "energy_kJ_per_mol": 16.0, "changing_bonds_ang": ["Si–F 2.27", "F–H 1.30", "O–H 1.09"]}, {"between": ["the reactants' complex", "an adduct"], "is_a_saddle": true, "energy_kJ_per_mol": 16.9, "changing_bonds_ang": ["Si–O 2.43"]}, {"between": ["the reactants' complex", "an adduct"], "is_a_saddle": false, "energy_kJ_per_mol": 19.8, "changing_bonds_ang": ["Si–O 3.37"]}]}, "starts_in_the_search": 8460, "doubts": ["Some of these results are doubtful; see the notes after them."], "series": ["SiF₃ bound to N, in which what changes is the group that leaves", "SiF₃–NHSi(CH₃)₃ with each etchant"], "structures_ang": {"the separate cluster": ["C 0.979 1.943 -0.224", "Si 0.353 0.273 0.319", "C -1.317 0.399 1.140", "C 1.602 -0.570 1.416", "N 0.121 -0.733 -1.123", "Si -1.263 -1.390 -1.757", "F -0.970 -2.171 -3.116", "F -2.409 -0.329 -2.095", "F -2.012 -2.435 -0.807", "H 1.165 2.593 0.647", "H 1.925 1.844 -0.781", "H 0.248 2.445 -0.879", "H -1.234 1.020 2.047", "H -1.697 -0.590 1.446", "H -2.065 0.871 0.482", "H 2.554 -0.720 0.881", "H 1.809 0.040 2.311", "H 1.237 -1.556 1.747", "H 0.974 -0.933 -1.653"], "the reactants' complex": ["C -3.443 -0.637 -0.582", "Si -1.988 -0.357 0.547", "C -2.367 0.887 1.879", "C -1.351 -1.961 1.244", "N -0.621 0.319 -0.411", "Si -0.582 1.783 -1.228", "F -1.924 2.614 -1.035", "F 0.581 2.759 -0.744", "F -0.347 1.617 -2.793", "F 1.330 -1.513 -1.813", "O 3.323 1.632 0.070", "O 2.193 -2.164 0.704", "O 2.830 0.296 -2.279", "O 1.574 0.189 1.345", "H -4.287 -1.074 -0.021", "H -3.177 -1.332 -1.395", "H -3.787 0.307 -1.034", "H -2.698 1.849 1.457", "H -1.482 1.071 2.509", "H -3.175 0.509 2.527", "H -0.508 -1.793 1.932", "H -2.152 -2.473 1.802", "H -1.013 -2.635 0.440", "H -0.118 -0.419 -0.926", "H 1.631 -2.818 1.151", "H 3.012 0.832 -1.467", "H 4.244 1.576 0.377", "H 3.109 2.580 0.057", "H 1.851 -0.804 1.150", "H 1.878 -2.139 -0.226", "H 1.969 -0.723 -2.025", "H 2.470 0.912 -2.938", "H 0.742 0.331 0.802", "H 2.283 0.781 0.922"], "held point 1": ["C -0.315 -0.741 -3.057", "Si -0.902 0.290 -1.638", "C -0.023 1.909 -1.475", "C -2.741 0.401 -1.448", "N -0.329 -0.633 -0.083", "Si -1.031 -2.154 0.394", "F -2.167 -1.911 1.456", "F -1.681 -2.863 -0.856", "F 0.065 -3.128 0.967", "F 0.301 -1.136 3.213", "O 2.419 -1.035 -0.322", "O 2.406 -0.388 2.355", "O -0.735 1.101 2.040", "O 1.797 2.222 1.981", "H 0.777 -0.884 -3.011", "H -0.551 -0.221 -4.000", "H -0.800 -1.728 -3.081", "H -0.247 2.538 -2.352", "H 1.068 1.762 -1.428", "H -0.345 2.450 -0.572", "H -3.228 -0.585 -1.507", "H -3.009 0.874 -0.490", "H -3.150 1.024 -2.261", "H -0.464 0.060 0.712", "H 1.972 2.835 2.711", "H 0.720 -0.752 -0.176", "H 2.681 -1.910 -0.652", "H 2.888 -0.395 -0.882", "H 2.502 -0.701 1.425", "H 1.233 -0.837 2.839", "H -0.610 0.442 2.753", "H -1.628 1.461 2.151", "H 2.294 0.598 2.271", "H 0.833 2.033 2.024"], "intermediate 1": ["C 0.416 -1.103 1.966", "Si -0.107 0.680 2.004", "C 1.238 1.832 2.564", "C -1.681 0.919 2.964", "N -0.565 1.130 0.270", "Si 0.715 1.646 -1.032", "F 1.837 2.060 -2.183", "F -0.418 1.403 -2.184", "F 0.803 3.110 -0.340", "F 1.667 0.418 -0.527", "O -0.115 -0.435 -4.342", "O -2.010 -1.215 -0.777", "O -0.311 -2.203 -2.487", "O 1.942 -2.299 -1.274", "H -0.343 -1.727 1.467", "H 0.528 -1.468 3.000", "H 1.375 -1.239 1.447", "H 1.494 1.595 3.610", "H 2.153 1.727 1.961", "H 0.908 2.881 2.525", "H -1.518 0.671 4.026", "H -2.027 1.964 2.907", "H -2.482 0.267 2.580", "H -1.096 0.322 -0.109", "H -0.993 -1.838 -1.829", "H -1.265 1.882 0.315", "H 0.744 -0.443 -4.795", "H -0.143 0.410 -3.858", "H -2.212 -1.833 -0.055", "H -2.869 -0.999 -1.177", "H 0.590 -2.269 -1.995", "H -0.209 -1.515 -3.243", "H 1.937 -2.917 -0.525", "H 2.018 -1.413 -0.874"], "saddle 1": ["C -3.020 0.615 0.276", "Si -1.151 0.654 0.317", "C -0.457 -0.286 1.774", "C -0.591 2.441 0.411", "N -0.548 -0.124 -1.127", "Si -1.953 -2.783 -1.639", "F -0.566 -2.792 -2.381", "F -2.644 -4.167 -1.972", "F -1.792 -2.739 -0.077", "F -2.915 -1.669 -2.192", "O 3.132 0.143 -0.101", "O 2.809 1.450 2.102", "O 1.838 1.434 -1.891", "O 2.056 -2.215 0.033", "H -3.407 -0.413 0.354", "H -3.400 1.051 -0.662", "H -3.437 1.202 1.112", "H -0.804 -1.330 1.786", "H 0.644 -0.288 1.748", "H -0.767 0.191 2.718", "H -0.906 3.005 -0.483", "H -1.027 2.939 1.294", "H 0.506 2.513 0.488", "H 0.263 -0.736 -1.129", "H -0.894 0.075 -2.062", "H 2.995 0.623 0.791", "H 1.795 2.382 -1.691", "H 2.685 -0.773 -0.050", "H 3.044 0.942 2.896", "H 1.869 1.671 2.216", "H 0.936 1.086 -1.699", "H 2.645 0.692 -0.826", "H 1.851 -2.582 -0.843", "H 1.210 -2.214 0.509"], "the products' complex": ["C 1.991 -0.664 2.307", "Si 2.054 0.026 0.588", "C 3.748 0.554 0.052", "C 1.150 -0.990 -0.669", "N 1.082 1.609 0.697", "Si -1.816 1.121 -2.418", "F -0.621 1.964 -1.684", "F -0.903 1.047 -3.829", "F -2.962 1.998 -3.174", "F -2.718 1.194 -0.979", "O -1.592 1.043 1.488", "O -1.921 -0.546 -2.347", "O -1.775 -1.625 1.625", "O -2.794 -2.141 -0.561", "H 2.440 0.034 3.032", "H 0.954 -0.871 2.616", "H 2.555 -1.610 2.349", "H 4.401 -0.328 -0.049", "H 4.204 1.234 0.789", "H 3.714 1.066 -0.924", "H 0.103 -1.150 -0.370", "H 1.163 -0.506 -1.657", "H 1.634 -1.976 -0.764", "H 0.953 2.054 -0.221", "H -3.760 -2.042 -0.483", "H -1.671 -0.634 1.664", "H -1.465 -1.026 -3.056", "H 1.533 2.305 1.304", "H -2.040 1.579 2.162", "H 0.118 1.453 1.071", "H -2.075 1.202 0.649", "H -0.876 -1.988 1.666", "H -2.343 -1.915 0.398", "H -2.465 -1.472 -1.269"], "saddle 2": ["C -2.122 0.225 1.910", "Si -0.825 1.436 1.379", "C 0.567 1.580 2.597", "C -1.487 3.075 0.821", "N 0.008 0.700 -0.126", "Si -0.994 0.258 -1.621", "F -0.531 1.717 -2.273", "F -1.187 -1.269 -0.938", "F -2.538 0.683 -1.396", "F -0.810 -0.451 -3.082", "O 1.232 -2.338 -3.878", "O 1.952 -0.702 -1.879", "O 2.488 -1.979 0.193", "O 0.206 -2.705 0.997", "H -2.579 0.582 2.848", "H -2.918 0.116 1.160", "H -1.683 -0.766 2.104", "H 0.195 2.008 3.543", "H 1.366 2.236 2.216", "H 1.001 0.591 2.818", "H -1.923 3.604 1.684", "H -0.683 3.704 0.406", "H -2.272 2.959 0.059", "H 0.742 1.361 -0.408", "H 0.300 -2.063 -3.873", "H 1.216 -3.281 -3.652", "H 0.517 -0.130 0.203", "H -0.425 -2.270 0.390", "H 1.787 -1.329 -2.637", "H 2.643 -0.089 -2.174", "H 2.307 -1.422 -0.694", "H 2.914 -1.389 0.840", "H 1.561 -2.267 0.579", "H -0.024 -2.384 1.884"], "intermediate 2": ["C -0.438 -1.973 -0.950", "Si 0.695 -2.069 0.520", "C 1.863 -3.514 0.363", "C -0.162 -2.080 2.167", "N 1.797 -0.598 0.476", "Si 1.187 1.214 0.689", "F 1.304 1.074 2.346", "F -0.407 0.718 0.641", "F 2.776 1.713 0.494", "F 0.687 2.842 0.771", "O -3.072 2.279 -0.827", "O 1.076 1.293 -1.205", "O -1.284 1.242 -2.419", "O -1.874 3.554 0.901", "H 0.134 -1.788 -1.874", "H -1.186 -1.176 -0.834", "H -0.965 -2.934 -1.068", "H 1.297 -4.460 0.380", "H 2.425 -3.473 -0.585", "H 2.587 -3.536 1.193", "H 0.571 -2.021 2.987", "H -0.722 -3.023 2.282", "H -0.867 -1.242 2.267", "H 2.327 -0.638 -0.403", "H -1.921 4.509 0.730", "H -2.396 1.852 -1.453", "H 1.653 1.937 -1.649", "H 2.516 -0.732 1.197", "H -1.481 0.310 -2.621", "H -3.569 1.561 -0.395", "H -0.916 3.314 0.871", "H -1.273 1.696 -3.279", "H -2.541 2.847 -0.061", "H 0.180 1.302 -1.654"], "saddle 3": ["C 1.004 -1.976 0.692", "Si 1.775 -0.274 0.782", "C 2.629 -0.076 2.444", "C 3.034 -0.040 -0.582", "N 0.507 0.894 0.527", "Si -0.614 1.570 -2.367", "F -0.426 2.902 -1.437", "F 0.987 1.646 -2.823", "F -1.192 2.043 -3.810", "F -2.202 1.426 -1.714", "O -2.471 -0.867 1.382", "O -0.536 -0.115 -2.269", "O -2.935 1.546 0.717", "O -2.031 -1.690 -1.087", "H 0.233 -2.112 1.468", "H 0.537 -2.154 -0.289", "H 1.773 -2.751 0.849", "H 3.085 0.923 2.538", "H 3.428 -0.826 2.574", "H 1.912 -0.199 3.273", "H 2.598 -0.275 -1.566", "H 3.396 1.001 -0.613", "H 3.907 -0.696 -0.427", "H -0.347 0.790 1.071", "H -2.892 -1.707 -1.542", "H -3.214 -1.316 1.821", "H 0.343 -0.499 -2.412", "H 0.769 1.879 0.520", "H -2.380 2.177 1.214", "H -1.699 -0.995 1.962", "H -2.194 -1.398 -0.135", "H -2.748 0.594 1.073", "H -2.638 1.561 -0.247", "H -1.396 -0.987 -1.585"]}, "notes_on_the_results": {"doubts": ["Another path's highest level is nearly as low, and its barrier differs by over 10 kJ/mol. Which of the two is taken is uncertain."]}, "run_times": ["search by a learned potential (OrbMol-v2) plus a model of solvation (34 atoms): 1,144 s on 32 vCPUs (AMD EPYC).", "convergence of saddles, with the descents to their ends, by B3LYP-D4 in C-PCM water, in PySCF, 10 runs (34 atoms): 504 to 1,358 s each on 16 vCPUs (AMD EPYC).", "relaxation of the lowest candidates by B3LYP-D4 in C-PCM water, in PySCF, 4 runs (34 atoms): 541 to 1,160 s each on 16 vCPUs (AMD EPYC, Intel Xeon).", "vibrations by B3LYP-D4 in C-PCM water, in PySCF, 8 runs (34 atoms): 833 to 1,505 s each on 32 vCPUs (AMD EPYC, Intel Xeon).", "def2-TZVPD single points in PySCF, in four functionals in SMD water, and in ωB97M-V also in C-PCM and a vacuum, 9 runs (34 atoms): 939 to 1,696 s each on 8 vCPUs (AMD EPYC, Intel Xeon).", "search by a learned potential (OrbMol-v2) plus a model of solvation, 3 runs (15 to 19 atoms): 29 to 392 s each on 16 vCPUs (AMD EPYC).", "relaxation of the lowest candidates by B3LYP-D4 in C-PCM water, in PySCF (19 atoms): 197 s on 8 vCPUs (Intel Xeon).", "vibrations by B3LYP-D4 in C-PCM water, in PySCF (19 atoms): 303 s on 16 vCPUs (Intel Xeon).", "relaxation of the lowest candidates by B3LYP-D4 in C-PCM water, in PySCF, 4 runs (2 to 16 atoms): 12 to 165 s each on 4 vCPUs (AMD EPYC, Intel Xeon).", "vibrations by B3LYP-D4 in C-PCM water, in PySCF, 4 runs (2 to 16 atoms): 7 to 311 s each on 4 vCPUs (AMD EPYC).", "search by a learned potential (OrbMol-v2) plus a model of solvation, 2 runs (2 to 5 atoms): 11 to 22 s each on 4 vCPUs (AMD EPYC, Intel Xeon).", "def2-TZVPD single points in PySCF, in four functionals in SMD water, and in ωB97M-V also in C-PCM and a vacuum, 5 runs (2 to 19 atoms): 11 to 369 s each on 4 vCPUs (AMD EPYC, Intel Xeon)."]}